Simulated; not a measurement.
{"formula": "NiRhIrPd", "space_group": "P4mm", "property": "relaxed structure and formation energy", "method": {"name": "r²SCAN", "program": "dft", "known_error": "On magnetic metals in our tests, it missed measured formation enthalpies by 0.08 eV per atom and volumes by 2% on average. Its competing phases and elements may have used any of our builds. Put on one zero, their energies agreed within 0.13 meV per atom in nine of ten, but about one magnetic run in fifty ended in another state."}, "notes": ["A learned potential took the relaxation's first steps, and DFT finished it. No distortion of lower symmetry was looked for, except any that an order of spins or orbitals brings, so the crystal may be unstable against one.", "The values with spin–orbit coupling rest on a further run, with no atom moved and the spins started along c. All the others leave it out.", "The hull is built from a list of measured and predicted phases of these elements, in the same method. Most of those were relaxed by a learned potential and then loosely by DFT, which in a few left the potential's cell as it was.", "In our tests the cohesive energies of 22 transition metals missed by 0.4 eV per atom on average, and a compound carries its elements' errors in proportion.", "The states at the Fermi level are averaged over about 0.1 eV.", "Our list of phases has no other structure of this formula, so none was compared.", "r²SCAN can give a metal moments that are too large, or that the real one lacks, and can choose the wrong order."], "caution": "Some of these results are doubtful; see the notes after them.", "structure": {"cell": {"a": 2.701, "c": 7.352}, "sites": [["Ni", "1a", 0, 0, 0], ["Rh", "1a", 0, 0, 0.4823], ["Ir", "1b", 0.5, 0.5, 0.2307], ["Pd", "1b", 0.5, 0.5, 0.7556]], "relaxed_in": "r²SCAN", "before_relaxation": {"source": "a calculated one from the Alexandria database", "space_group": "P4mm", "cell": {"a": 2.725, "c": 7.45}, "sites": [["Ni", "1a", 0, 0, 0], ["Rh", "1a", 0, 0, 0.4801], ["Ir", "1b", 0.5, 0.5, 0.2304], ["Pd", "1b", 0.5, 0.5, 0.7531]]}}, "values": {"formation_energy_eV_per_atom": 0.029, "energy_above_hull_meV_per_atom": 51, "cohesive_energy_eV_per_atom": 5.3, "band_gap_eV": 0.0, "states_at_fermi_level_per_eV_per_atom": 1.01, "unenhanced_sommerfeld_coefficient_mJ_per_K2_per_mol_of_atoms": 2.39, "density_g_per_cm3": 14.25, "volume_Å3_per_atom": 13.41, "magnetic_order": "antiferromagnetic", "kind_of_order_is_decided_in_this_method": false, "net_moment_μB_per_formula_unit": 0.0, "formation_energy_with_spin_orbit_eV_per_atom": 0.022, "band_gap_with_spin_orbit_eV": 0.0, "states_at_fermi_level_with_spin_orbit_per_eV_per_atom": 1.05, "dimensions_of_bonding": 3, "is_polar": true, "nearest_neighbours_Å": {"Ni–Ir": 2.55, "Ni–Pd": 2.62, "Rh–Ir": 2.66}, "neighbours": {"Ni": "4 Ir at 2.55 Å, 4 Pd at 2.62 Å and 4 Ni at 2.70 Å [cuboctahedron]", "Rh": "4 Ir at 2.66 Å, 4 Rh at 2.70 Å and 4 Pd at 2.77 Å [cuboctahedron]", "Ir": "4 Ni at 2.55 Å, 4 Rh at 2.66 Å and 4 Ir at 2.70 Å [cuboctahedron]", "Pd": "4 Ni at 2.62 Å, 4 Pd at 2.70 Å and 4 Rh at 2.77 Å [cuboctahedron]"}, "shortest_distances_of_other_pairs_Å": {"Ir–Pd": 3.49, "Ni–Rh": 3.55}, "lowest_mixture_of_other_formulas": [{"formula": "Rh2Ir", "space_group": "Immm", "share_of_atoms": 0.375, "formation_energy_eV_per_atom": -0.025, "structure_is_from": "Alexandria"}, {"formula": "NiPd3", "space_group": "P4/mmm", "share_of_atoms": 0.333, "formation_energy_eV_per_atom": -0.023, "structure_is_by_analogy": true}, {"formula": "NiIr", "space_group": "I4_1/amd", "share_of_atoms": 0.25, "formation_energy_eV_per_atom": -0.021, "structure_is_from": "Alexandria"}, {"formula": "Ni", "share_of_atoms": 0.042}], "energy_above_that_mixture_meV_per_atom": 51}, "notes_on_the_results": {"notes": ["The formation energy is relative to ferromagnetic fcc Ni, fcc Rh, fcc Ir and fcc Pd (ferromagnetic in r²SCAN, unlike the real metal; the moments lower that metal by about 10 meV per Pd atom).", "The magnetic order is undecided, since the lowest states are too close to rank with confidence."]}, "run_times": {"relaxation_and_ground_state": ["The learned potential PET-OMat, first guess at the structure, which DFT may not use (4 atoms): 7 s on 4 vCPUs (AMD EPYC).", "r²SCAN single point, 14 runs: from 7 s (4 atoms, 588 k-points, light settings) to 60 s (16 atoms, 162 k-points, spin-polarised, light settings) on 4 vCPUs (AMD EPYC), summing to 5.1 min.", "r²SCAN single point, 4 runs (spin-polarised): from 17 s (16 atoms, 150 k-points, light settings) to 63 s (16 atoms, 1,156 k-points) on 16 vCPUs (AMD EPYC), summing to 2.2 min.", "r²SCAN relaxation (4 atoms, 726 k-points, spin-polarised, 5 steps): 31 s on 4 vCPUs (AMD EPYC).", "r²SCAN relaxation, 2 runs (4 atoms, spin-polarised, 5 steps): 29 s (4,624 k-points) and 31 s (3,888 k-points) on 16 vCPUs (AMD EPYC).", "r²SCAN single point (16 atoms, 320 k-points, spin-polarised, light settings): 63 s on 16 vCPUs (AMD EPYC).", "r²SCAN single point with band energies (8 atoms, 2,312 k-points, bands at 213 k-points, spin-polarised): 36 s on 16 vCPUs (AMD EPYC).", "r²SCAN single point with density of states (8 atoms, 162 k-points, 1,296-point k-mesh for the density of states, spin-polarised): 43 s on 4 vCPUs (AMD EPYC).", "r²SCAN+SOC single point with density of states (8 atoms, 162 k-points, 1,296-point k-mesh for the density of states): 28 s on 16 vCPUs (AMD EPYC).", "Together these used 1.9 vCPU-hours."]}}